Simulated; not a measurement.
{"formula": "SrCo2Ga2", "space_group": "Fddd", "property": "plasma frequency and Fermi velocity", "method": {"name": "r²SCAN", "program": "The DFT code and BoltzTraP2 26.3.1", "known_error": "In our tests on 28 metals, its plasma frequencies missed the measured ones by 13% in the median and were mostly too high, most of all in the magnets Fe and FeSn, at 1.7 and 2.6 times the measured."}, "notes": ["BoltzTraP2 interpolated the bands from 1098 irreducible k-points. The sums over the Fermi surface are at 300 K, without spin–orbit coupling. The plasma frequency is Drude's, unscreened. All electrons are taken to have one mean free path λ, which isn't calculated. Correlations that make electrons heavier are left out.", "These are the figures of the magnetic order that is given, and can change much with that order.", "The remaining notes are on the crystal's structure and ground state.", "r²SCAN puts the magnetic metals Cr, Fe and Co too low in energy beside many of their compounds, so one that has been made can seem unstable, most of all where that element is among its competing phases.", "r²SCAN can give a metal moments that are too large, or that the real one lacks, and can choose the wrong order."], "caution": "Some of these results are doubtful; see the notes after them.", "structure": {"origin_choice": 2, "cell": {"a": 5.693, "b": 9.903, "c": 13.29}, "sites": [["Sr", "8a", 0.125, 0.125, 0.125], ["Co", "16g", 0.125, 0.125, 0.5056], ["Ga", "16f", 0.125, 0.4479, 0.125]], "relaxed_in": "r²SCAN", "starting_structure": "a calculated one from the Alexandria database"}, "values": {"plasma_frequency_eV": 0.93, "rms_fermi_velocity_1e5_m_per_s": 1.64, "resistivity_times_mean_free_path_1e-16_ohm_m2": 106, "lowest_plasma_frequency_eV": 0.71, "highest_plasma_frequency_eV": 1.19, "resistivity_times_mean_free_path_along_best_axis_1e-16_ohm_m2": 66.1, "resistivity_times_mean_free_path_along_worst_axis_1e-16_ohm_m2": 165}, "ground_state": {"method": "r²SCAN", "program": "dft", "energy_above_hull_meV_per_atom": 215, "magnetic_order": "antiferromagnetic"}, "notes_on_the_results": {"notes": ["The plasma frequency is 1.19 eV along b, 0.82 along c and 0.71 along a, with a root mean square of 0.93. On their own k-mesh, these sums have 0.23 states per eV and atom at the Fermi level.", "The resistivity times λ is 66.1 × 10⁻¹⁶ Ω m² along b, 142 along c and 165 along a, with a harmonic mean of 106.", "In this method it has few carriers, whose number rests on a slight overlap of the bands, so these figures are only rough."]}, "run_times": {"this_property": ["r²SCAN single point with band energies, 6 runs (10 atoms, 480 k-points, spin-polarised): from 30 s (bands at 320 k-points) to 88 s (bands at 549 k-points) on 16 vCPUs, summing to 6.8 min.", "BoltzTraP2, band interpolation and Boltzmann transport, 3 runs (10 atoms, 10 bands): from 4 s (150 irreducible k-points) to 8 s (1,098 irreducible k-points) on 4 vCPUs (AMD EPYC), summing to 16 s.", "Together these used 1.8 vCPU-hours."]}}